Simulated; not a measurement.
{"formula": "KScPuCl6", "space_group": "P-31c", "property": "magnetic ordering temperature, exchange couplings and magnons", "method": {"name": "r²SCAN+U (U = 1 eV on Pu) fit to collinear orders' energies, with a classical Monte Carlo", "program": "The DFT code and UppASD 6.0.2", "known_error": "Our tests had too few crystals with such spins to give its error."}, "notes": ["These values belong to the calculated collinear order, which may well not be the real one, and another order would have others.", "The couplings are from the energies of collinear orders, with the relaxed crystal held. 9 runs were made, in cells of up to 36 atoms. The k-meshes have 16 to 48 points. The order's distortion, which is averaged out of the structure, is left out of these runs too. It lowers the calculated order, so the model can understate that order's stability and its ordering temperature.", "The Curie–Weiss temperature is much rougher than an ordering temperature, and can have the wrong sign where couplings compete.", "With the same couplings, quantum spins S would have mean-field and Curie–Weiss temperatures (S + 1)/S times as large as these classical ones.", "With a U the couplings and magnons may still be too strong. Classical spins order too low, which can hide that in the temperature.", "The remaining notes are on the crystal's structure and ground state.", "The ground state's two gaps alone don't show whether spin–orbit coupling has inverted the bands.", "With spin–orbit coupling a gap in r²SCAN+U is usually too narrow, unless the bands are inverted, so it needn't be nearer the real one than the gap without.", "r²SCAN+U can choose the wrong magnetic order, or give one to a crystal that really has none."], "caution": "Some of these results are doubtful; see the notes after them.", "values": {"curie_temperature_K": null}, "structure": {"cell": {"a": 7.022, "c": 13.131}, "sites": [["K", "2b", 0, 0, 0], ["Sc", "2c", "1/3", "2/3", 0.25], ["Pu", "2d", "2/3", "1/3", 0.25], ["Cl", "12i", 0.0346, 0.3806, 0.1387]], "relaxed_in": "r²SCAN+U (U = 1 eV on Pu)", "starting_structure": "a calculated one from the Alexandria database"}, "ground_state": {"method": "r²SCAN+U", "program": "dft", "energy_above_hull_meV_per_atom": 18, "magnetic_order": "ferromagnetic", "kind_of_order_is_decided_in_this_method": false}, "notes_on_the_results": {"notes": ["Because of the f moments of Pu, none of the figures below is given as a value.", "They are fitted to E = −Σ J e·e over pairs of unit vectors, so a positive J favours parallel spins. There are 2 couplings, out to 7.7 Å, which take in those of longer bonds. The fit misses the energies by 0.00 meV per spin, where those energies span 4.6 meV per spin. The spins are Pu 6.0 μB, by the orders' net moments. Spin–orbit coupling is left out, and the functional describes the f moments of Pu badly, so what follows may be far from the truth.", "The chief couplings in meV, each with the first atom's number of such neighbours: Pu–Pu +1.14 (6 at 7.02 Å), +0.02 (6 at 7.72 Å).", "All of one atom's couplings add up to: Pu +6.96 meV.", "In the model this order is stable against every small turn, so no spiral, canting or other order lies lower.", "In a classical Monte Carlo (UppASD) it orders at 16 K, against 27 K in mean field. In one direction its order has next to no stiffness, since its layers or chains are hardly coupled or since couplings cancel, and a lone layer or chain of such spins never quite orders. So the Monte Carlo's figure is only an estimate: the temperature at which the order spreads across the finite sample that was simulated, or across one of its layers. Whether and where the real crystal orders would depend on its anisotropy and on quantum fluctuations, which are left out. The Curie–Weiss temperature is +27 K for these classical spins.", "Magnons, by UppASD's linear spin-wave theory without anisotropy: their band is 3.5 meV wide, and the stiffness D of ħω = Dq² is 8.9 meV Å², the geometric mean of three principal values that run from 0.89 to 28. That is an exchange stiffness A of 0.08 pJ/m.", "The remaining notes are on the crystal's structure and ground state.", "The ground state's moments on plutonium are the spins alone, without the orbital moments that spin–orbit coupling brings. The real moments on plutonium, and their order, may be quite different, or they may vanish.", "The magnetic order is undecided, since the lowest states are too close to rank with confidence.", "In its magnetic order, a distortion strains the crystal by up to 0.3% and shifts atoms by up to 0.02 Å, which is averaged out in the structure that is given."]}, "run_times": {"this_property": ["r²SCAN+U single point, 2 runs (18 atoms, 48 k-points, spin-polarised): 7.6 to 12 min each on 4 vCPUs (Intel Xeon).", "r²SCAN+U single point, 7 runs (36 atoms, spin-polarised): from 38 s (16 k-points) to 15 min (32 k-points) on 16 vCPUs, summing to 31 min.", "UppASD, classical Heisenberg Monte Carlo temperature scan with the model's ground state and spin waves (2 spins and 12 couplings per cell, supercells of some thousands of spins): 34 s on 16 vCPUs (AMD EPYC).", "Together these used 9.7 vCPU-hours."]}}